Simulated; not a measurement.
{"series": "Guests making the same hops into vacancies of amorphous TaB₂, in which only the guest changes", "guest": "Cu", "host": "amorphous TaB₂", "what": "One Cu atom on a site of Ta, hopping into a vacancy of that site's element beside it. A real glass needn't diffuse by vacancies, which can close up, above all when it's warm.", "method": "Plane-wave PAW DFT in our DFT code, in neutral cells at the host's own lattice, with a Gaussian smearing of 0.1 eV and no vibrational terms. r²SCAN relaxed the atoms to about 0.025 eV/Å, and ran climbing-image elastic bands to 0.06, at the one k-point (¼, ¼, ¼) and without the program's default test that a top has only one unstable direction. Its energies are single points with a search for lower electronic states, on a shifted 2×2×2 mesh, with a smooth cutoff centred on 510 eV, and are extrapolated to no smearing. PBEsol and RPBE have the same structures, scaled to the host's volume in that functional, with no relaxation or search of their own, so a very low barrier can come out negative. They start from r²SCAN's state, or for a foreign guest from V to Ni afresh, with a moment on it.", "search": "The learned potential PET-MAD-S 1.6 tried 24 random vacancies, each with up to three of its nearest like atoms. 24 stayed open at both ends of a hop with a barrier, and each took its easiest such hop. r²SCAN ran 12 of them for the host's own atom, and these are among those that it confirmed. So they aren't a fair sample of all its sites, and probably favour that atom over a guest. A guest starts from that atom's band. The potential also relaxed three bowed paths for it, and r²SCAN ran the lowest that went another way, if that was about as low. Other neighbours' hops, and the vacancy's way back round the guest, weren't tried.", "definitions": "The substitution energy is that of exchanging a host atom for the guest, with both elements as reservoirs. It and the binding count from any lower state to which the host relaxed once its atom was put back (host_settled_by_eV). A vacancy's formation energy is against its own element too. The binding is positive where the guest makes the vacancy cheaper to form. The barrier is the path's top over its start. The activation over the host's own atom is the guest's barrier, less that atom's on the same hop and less the binding. An element's reference is its crystal, relaxed in each functional: face-centred cubic Cu; body-centred cubic Ta. A rate is (kT/h) exp(−barrier/kT), with that prefactor assumed, for a guest that is already at the start. It ignores the hop back, and so is no rate of diffusion. Neighbours lie within 0.45 Å of the sum of the two covalent radii. Charges and volumes are Bader's, and are null where the program warned of unstable basins at or beside the guest, and for Be, whose charges proved erratic. Moments are Hirshfeld's, and in a host that is otherwise no magnet a small one on the cell alone may be an artefact. atoms_near lists those within 3.6 Å of the guest, by their x, y and z from it in Å. band is at the one k-point, and gives each image's distance of the guest from its start in Å, and its energy in eV. Of the other bands, an unfinished one was usually stopped as too high, so its top is no saddle, and one to no well ends under 0.05 eV below its top. band's_warnings are the program's own codes. estimated_change_at_a_relaxed_volume_eV comes from the pressures and the bulk modulus, and isn't included in any value.", "lab_check": "This sort of host hasn't been checked. In metallic glasses, changes between guests in the main method's mean activation over the host's own atom missed those in measured activation energies of diffusion by 105% of their size.", "known_errors": "Sites differ, and one guest's barriers in one host scatter by a median 60% of their mean. A missed path leaves a barrier too high. Twice as many bowed paths from another seed moved 48 barriers by a mean of 0.000 eV (0.0% of their mean size). Going from the one k-point to the mesh moved 1309 barriers of voids and vacancies by a mean of 0.05 eV (5% of their mean size), and a 3×3×3 mesh then moved 16 voids' barriers by a mean of 0.02 eV (1% of their mean size). VASP's r²SCAN, on the same structures, differed from 23 barriers by a mean of 0.005 eV (0.5% of their mean size). The test of a top's order left 13 voids' barriers unchanged, 12 of them in metallic glasses. Three more, in trial cells of nitrides, gave no comparison, as the repeat found a lower start. No larger cell was tried.", "the_host": {"cells": "3 periodic cells with no surface, chosen from four or five for a low energy and no strong Bragg peak, though so small a cell can be partly ordered or demixed. Learned potentials quenched them from the melt (NEP89, under 1 GPa, at about 40 K/ps). The learned PET-MAD-S 1.6 annealed each briefly and kept whichever of 520 or more local disturbances, swaps of unlike atoms among them, lowered it, and r²SCAN relaxed it to about zero stress. Such a glass can still settle further, and a deposited film can be more porous, less pure or crystalline.", "atoms_in_a_cell": {"B": 80, "Ta": 40}, "in_r²SCAN_without_spin": {"density_g_cm3": 11.28, "one_cell's_rough_bulk_modulus_GPa": 250, "states_at_the_Fermi_level_per_eV_and_atom": 0.24, "mean_Bader_charges_e": {"B": -0.72, "Ta": 1.44}}}, "over_the_hops": {"on_Ta_sites": {"substitution_energy_eV": {"count": 4, "mean": {"r²SCAN": 2.03, "PBEsol": 2.15, "RPBE": 1.96}, "r²SCAN's_range": [1.65, 2.66], "r²SCAN's_standard_error": 0.23, "methods'_agreement_beyond_0.05_eV": {"on_each_member's_sign": {"agree": 4, "disagree": 0}, "on_each_pair's_order": {"agree": 6, "disagree": 0}}}, "binding_to_the_vacancy_eV": {"count": 2, "mean": {"r²SCAN": -0.05, "PBEsol": -0.02, "RPBE": -0.01}, "r²SCAN's_range": [-0.18, 0.09], "r²SCAN's_standard_error": 0.14, "methods'_agreement_beyond_0.05_eV": {"on_each_member's_sign": {"agree": 2, "disagree": 0}, "on_each_pair's_order": {"agree": 1, "disagree": 0}}}, "barrier_eV": {"count": 3, "mean": {"r²SCAN": 0.25, "PBEsol": 0.31, "RPBE": 0.26}, "r²SCAN's_range": [0.1, 0.49], "r²SCAN's_standard_error": 0.12, "methods'_agreement_beyond_0.05_eV": {"on_each_member's_sign": {"agree": 3, "disagree": 0}, "on_each_pair's_order": {"agree": 2, "disagree": 0, "too_close_to_tell": 1}}}, "activation_over_the_host's_own_atom_eV": {"count": 2, "mean": {"r²SCAN": -1.95, "PBEsol": -1.99, "RPBE": -1.91}, "r²SCAN's_range": [-2.11, -1.79], "r²SCAN's_standard_error": 0.16, "methods'_agreement_beyond_0.05_eV": {"on_each_member's_sign": {"agree": 2, "disagree": 0}, "on_each_pair's_order": {"agree": 1, "disagree": 0}}}}}, "hops": [{"hop": 1, "cell": 1, "between_sites_of": "Ta", "no_barrier": "From both sites the guest relaxed to within 1 Å of one place, so it makes no hop between them.", "no_binding": "The guest's places with and without the vacancy are 1.6 Å apart, so the difference between two sites might count as binding.", "doubts": ["At the start, the guest lies over 1 Å from its place in the hop of the host's own atom."], "substitution_energy_eV": {"r²SCAN": 2.66, "PBEsol": 2.84, "RPBE": 2.52}, "barrier_of_the_host's_own_atom_eV": {"r²SCAN": 1.9, "PBEsol": 2.16, "RPBE": 1.85}, "vacancy's_formation_energy_with_no_guest_eV": {"r²SCAN": 2.58, "PBEsol": 2.84, "RPBE": 2.42}, "in_r²SCAN": {"with_no_vacancy": {"distance_from_the_site_Å": 0.6, "neighbours": {"B": {"count": 6, "shortest_Å": 2.06, "mean_Å": 2.37}, "Ta": {"count": 5, "shortest_Å": 2.68, "mean_Å": 2.86}}, "charge_e": 0.21, "volume_Å³": 11.7, "moment_μB": 0.0}, "at_the_start": {"neighbours": {"B": {"count": 6, "shortest_Å": 2.04, "mean_Å": 2.26}, "Ta": {"count": 4, "shortest_Å": 2.77, "mean_Å": 3.06}}, "charge_e": 0.26, "volume_Å³": 13.1, "moment_μB": 0.0, "atoms_near": "B -0.46 1.99 -0.13; B 0.00 -2.14 -0.06; B 0.92 -1.56 1.24; B -1.25 -1.45 -1.09; B -2.08 1.20 -0.07; B 1.25 2.23 0.28; Ta -1.43 0.49 -2.32; Ta 1.81 0.39 2.23; B -1.73 -2.32 0.31; B 2.62 -1.37 0.88; Ta 0.92 2.18 -2.07; B 0.23 -1.39 2.83; B 2.71 1.73 -0.45; B -1.70 2.57 -1.13; Ta 0.41 -2.07 -2.69; Ta -1.74 2.58 1.76"}}}, {"hop": 2, "cell": 1, "between_sites_of": "Ta", "doubts": ["Some of these results are doubtful; see the notes after them."], "barrier_eV": {"r²SCAN": 0.1, "PBEsol": 0.16, "RPBE": 0.14}, "end_over_start_eV": {"r²SCAN": 0.09, "PBEsol": 0.12, "RPBE": 0.13}, "substitution_energy_eV": {"r²SCAN": 2.06, "PBEsol": 2.2, "RPBE": 1.99}, "binding_to_the_vacancy_eV": {"r²SCAN": -0.18, "PBEsol": -0.17, "RPBE": -0.15}, "activation_over_the_host's_own_atom_eV": {"r²SCAN": -2.11, "PBEsol": -2.16, "RPBE": -2.03}, "barrier_of_the_host's_own_atom_eV": {"r²SCAN": 2.4, "PBEsol": 2.49, "RPBE": 2.32}, "vacancy's_formation_energy_with_no_guest_eV": {"r²SCAN": 2.21, "PBEsol": 2.64, "RPBE": 2.1}, "log10_of_the_hop's_rate_per_s": {"100 °C": {"r²SCAN": 11.5, "PBEsol": 10.7, "RPBE": 11.0, "spread": 0.8}, "400 °C": {"r²SCAN": 12.4, "PBEsol": 11.9, "RPBE": 12.1, "spread": 0.5}}, "in_r²SCAN": {"with_no_vacancy": {"distance_from_the_site_Å": 0.7, "neighbours": {"B": {"count": 7, "shortest_Å": 2.06, "mean_Å": 2.28}, "Ta": {"count": 6, "shortest_Å": 2.85, "mean_Å": 3.04}}, "charge_e": 0.33, "volume_Å³": 10.6, "moment_μB": 0.0}, "at_the_start": {"neighbours": {"B": {"count": 8, "shortest_Å": 2.14, "mean_Å": 2.4}, "Ta": {"count": 5, "shortest_Å": 2.84, "mean_Å": 3.08}}, "charge_e": 0.4, "volume_Å³": 11.0, "moment_μB": 0.0, "atoms_near": "B -2.09 0.41 0.13; B 0.21 -2.00 -0.94; B 1.37 1.92 0.52; B 1.79 -1.28 -0.99; B -1.86 -0.71 1.42; B 1.32 1.00 1.83; B 0.61 2.29 -0.85; B 0.63 -0.33 2.47; B -0.50 -1.60 2.06; Ta -1.36 1.73 -1.79; B 1.25 1.41 -2.13; Ta -1.95 -1.43 -1.74; B 2.49 0.19 -1.73; B -1.10 -0.25 2.86; Ta 0.54 -0.62 -2.98; Ta 1.56 -2.29 1.38; B 2.85 1.15 1.04; B -2.53 2.02 0.34; Ta -1.54 -3.00 0.58"}, "at_the_top": {"neighbours": {"B": {"count": 6, "shortest_Å": 2.03, "mean_Å": 2.19}, "Ta": {"count": 2, "shortest_Å": 2.76, "mean_Å": 3.06}}, "charge_e": 0.43, "volume_Å³": 11.5, "moment_μB": 0.0, "atoms_near": "B -1.98 -0.26 -0.36; B 1.63 1.29 0.06; B 1.55 0.36 1.39; B 0.77 1.61 -1.28; B -1.66 -1.38 0.92; B 0.82 -1.00 1.96; B -0.92 -0.93 2.39; B -2.39 1.35 -0.14; Ta -1.19 1.07 -2.25; B -0.31 -2.28 1.57; B 0.37 -2.67 -1.39; B 1.42 0.73 -2.59; B 1.96 -1.97 -1.46; B 3.06 0.49 0.58; B 1.26 2.94 -0.39; Ta 0.12 0.89 3.24; B 2.64 -0.49 -2.19; Ta -1.77 -2.11 -2.20; Ta 1.74 -2.97 0.89; Ta -2.78 0.44 2.24"}, "moving_most_across_the_top": "the guest", "at_the_end": {"neighbours": {"B": {"count": 8, "shortest_Å": 2.01, "mean_Å": 2.27}, "Ta": {"count": 3, "shortest_Å": 2.79, "mean_Å": 3.0}}, "charge_e": 0.42, "volume_Å³": 11.5, "moment_μB": 0.0}, "jump_Å": 1.38, "neighbours_left_behind": 6, "other_atoms_that_moved_over_1_Å": [], "band": [[0.0, 0.0], [0.2, 0.02], [0.4, 0.07], [0.6, 0.09], [0.8, 0.1], [1.0, 0.1], [1.1, 0.09], [1.4, 0.09]], "moved_with_spin": false, "rise_in_the_cell's_pressure_from_start_to_top_GPa": 0.33, "estimated_change_at_a_relaxed_volume_eV": {"barrier": 0.01}}, "notes_on_the_results": {"doubts": ["The end lies under 0.05 eV below the top, on the band or in the single points, so the guest may fall straight back.", "At the end, the guest lies over 1 Å from its place in the hop of the host's own atom."]}}, {"hop": 3, "cell": 2, "between_sites_of": "Ta", "doubts": ["Some of these results are doubtful; see the notes after them."], "barrier_eV": {"r²SCAN": 0.49, "PBEsol": 0.57, "RPBE": 0.47}, "end_over_start_eV": {"r²SCAN": 0.34, "PBEsol": 0.34, "RPBE": 0.32}, "substitution_energy_eV": {"r²SCAN": 1.75, "PBEsol": 1.89, "RPBE": 1.7}, "binding_to_the_vacancy_eV": {"r²SCAN": 0.09, "PBEsol": 0.13, "RPBE": 0.12}, "activation_over_the_host's_own_atom_eV": {"r²SCAN": -1.79, "PBEsol": -1.83, "RPBE": -1.79}, "barrier_of_the_host's_own_atom_eV": {"r²SCAN": 2.2, "PBEsol": 2.27, "RPBE": 2.14}, "vacancy's_formation_energy_with_no_guest_eV": {"r²SCAN": 2.17, "PBEsol": 2.62, "RPBE": 2.06}, "log10_of_the_hop's_rate_per_s": {"100 °C": {"r²SCAN": 6.3, "PBEsol": 5.2, "RPBE": 6.5, "spread": 1.3}, "400 °C": {"r²SCAN": 9.5, "PBEsol": 8.9, "RPBE": 9.6, "spread": 0.7}}, "in_r²SCAN": {"with_no_vacancy": {"distance_from_the_site_Å": 0.5, "neighbours": {"B": {"count": 5, "shortest_Å": 2.07, "mean_Å": 2.23}, "Ta": {"count": 6, "shortest_Å": 2.7, "mean_Å": 2.96}}, "charge_e": 0.21, "volume_Å³": 10.9, "moment_μB": 0.0}, "at_the_start": {"neighbours": {"B": {"count": 7, "shortest_Å": 2.14, "mean_Å": 2.3}, "Ta": {"count": 3, "shortest_Å": 2.7, "mean_Å": 2.82}}, "charge_e": 0.34, "volume_Å³": 11.6, "moment_μB": 0.0, "atoms_near": "B -0.28 -1.69 1.29; B -1.75 0.07 -1.45; B 1.89 0.46 -1.19; B -1.11 -0.34 1.97; B -0.51 1.37 1.76; B 2.25 0.57 0.55; B 1.22 1.70 1.31; Ta 0.31 -0.37 -2.65; B 0.94 1.83 -1.82; Ta 1.34 -0.29 2.51; Ta -2.36 -1.68 0.38; B -1.63 -1.59 -1.99; B -1.64 2.56 1.15; B -0.28 -2.75 -1.84; B 3.08 -0.80 1.08; B 2.41 -0.90 -2.21; B 0.26 3.28 -0.96; B 0.90 -2.64 2.01; B -3.06 1.11 -1.28; Ta -1.32 2.30 -2.33; Ta -3.09 0.93 1.56"}, "at_the_top": {"neighbours": {"B": {"count": 5, "shortest_Å": 1.98, "mean_Å": 2.34}, "Ta": {"count": 4, "shortest_Å": 2.55, "mean_Å": 2.94}}, "charge_e": 0.3, "volume_Å³": 12.1, "moment_μB": 0.0, "atoms_near": "B -0.72 -0.70 1.71; B 1.47 1.42 -0.86; B -0.66 -1.78 -1.47; B 1.91 -0.03 -1.68; Ta -0.04 0.58 -2.48; B 1.85 1.53 0.89; B -2.15 1.04 -1.15; B -2.01 -0.59 -1.63; B -1.54 0.67 2.31; Ta -2.76 -0.68 0.72; B 0.50 -1.66 2.40; Ta 0.90 0.72 2.80; B 2.68 0.16 1.43; B 0.52 2.76 -1.51; B 2.08 -1.29 2.05; B 0.82 2.67 1.64; B -0.88 2.34 2.09; Ta -1.07 -2.93 0.99; B 0.30 -3.19 -0.95; B 3.04 -1.35 0.56; B 2.97 -1.34 -1.18"}, "moving_most_across_the_top": "the guest", "at_the_end": {"neighbours": {"B": {"count": 7, "shortest_Å": 2.08, "mean_Å": 2.35}, "Ta": {"count": 5, "shortest_Å": 2.71, "mean_Å": 3.05}}, "charge_e": 0.32, "volume_Å³": 11.3, "moment_μB": 0.0}, "jump_Å": 2.47, "neighbours_left_behind": 7, "other_atoms_that_moved_over_1_Å": [], "band": [[0.0, 0.0], [0.2, 0.08], [0.7, 0.26], [1.1], [1.6, 0.33], [2.1, 0.3], [2.4, 0.31], [2.5, 0.33]], "band's_warnings": ["neb_end_point"], "moved_with_spin": false, "rise_in_the_cell's_pressure_from_start_to_top_GPa": 0.32, "estimated_change_at_a_relaxed_volume_eV": {"barrier": 0.01}}, "notes_on_the_results": {"doubts": ["The end lies under 0.05 eV below the top, on the band or in the single points, so the guest may fall straight back."]}}, {"hop": 4, "cell": 3, "between_sites_of": "Ta", "no_binding": "The guest's places with and without the vacancy are 1.3 Å apart, so the difference between two sites might count as binding.", "barrier_eV": {"r²SCAN": 0.16, "PBEsol": 0.2, "RPBE": 0.15}, "end_over_start_eV": {"RPBE": -0.34}, "substitution_energy_eV": {"r²SCAN": 1.65, "PBEsol": 1.65, "RPBE": 1.62}, "barrier_of_the_host's_own_atom_eV": {"r²SCAN": 1.09, "PBEsol": 0.97, "RPBE": 1.02}, "vacancy's_formation_energy_with_no_guest_eV": {"r²SCAN": 2.67, "PBEsol": 2.96, "RPBE": 2.54}, "log10_of_the_hop's_rate_per_s": {"100 °C": {"r²SCAN": 10.7, "PBEsol": 10.2, "RPBE": 10.9, "spread": 0.7}, "400 °C": {"r²SCAN": 12.0, "PBEsol": 11.7, "RPBE": 12.0, "spread": 0.3}}, "in_r²SCAN": {"with_no_vacancy": {"distance_from_the_site_Å": 0.8, "neighbours": {"B": {"count": 7, "shortest_Å": 2.15, "mean_Å": 2.23}, "Ta": {"count": 4, "shortest_Å": 2.67, "mean_Å": 2.8}}, "charge_e": 0.14, "volume_Å³": 10.4, "moment_μB": 0.0}, "at_the_start": {"neighbours": {"B": {"count": 7, "shortest_Å": 2.1, "mean_Å": 2.24}, "Ta": {"count": 5, "shortest_Å": 2.98, "mean_Å": 3.15}}, "charge_e": 0.39, "volume_Å³": 11.2, "moment_μB": 0.0, "atoms_near": "B -0.01 0.67 2.00; B 1.83 -0.97 -0.57; B -1.03 1.52 -1.22; B -1.99 0.18 -0.97; B -1.06 -1.59 -1.21; B -1.53 -0.04 1.78; B 0.63 -1.45 -1.76; B 2.86 0.55 -0.27; Ta 2.24 -0.56 1.88; B -1.80 -2.42 0.07; Ta -2.20 1.94 0.76; B -2.06 -1.62 1.54; B 1.53 1.68 2.03; B 0.10 1.98 -2.32; Ta -0.94 -0.03 -3.00; Ta 2.10 0.39 -2.48; Ta 0.57 -3.24 -0.28; Ta -0.50 -1.43 3.25"}, "at_the_top": {"neighbours": {"B": {"count": 5, "shortest_Å": 2.07, "mean_Å": 2.23}, "Ta": {"count": 4, "shortest_Å": 2.82, "mean_Å": 3.08}}, "charge_e": 0.36, "volume_Å³": 11.6, "moment_μB": 0.0, "atoms_near": "B -0.57 0.02 1.99; B -1.56 0.88 -1.21; B 1.29 -1.64 -0.61; B 2.30 -0.07 -0.28; B 0.96 1.05 1.98; B -0.42 1.34 -2.32; B 0.07 -2.07 -1.78; B -2.53 -0.44 -0.98; Ta 1.73 -1.20 1.88; B -2.08 -0.66 1.79; Ta 1.56 -0.24 -2.49; B -1.59 -2.21 -1.23; B 0.98 2.60 1.28; Ta -2.73 1.31 0.75; B 2.42 1.62 -1.19; Ta -1.48 -0.67 -3.00; B 2.92 -1.80 -0.10; B 0.26 0.20 3.45; B -0.45 3.40 0.95"}, "moving_most_across_the_top": "the guest", "at_the_end": {"neighbours": {"B": {"count": 7, "shortest_Å": 2.13, "mean_Å": 2.32}, "Ta": {"count": 6, "shortest_Å": 2.76, "mean_Å": 2.98}}, "charge_e": 0.23, "volume_Å³": 11.3, "moment_μB": 0.0}, "jump_Å": 2.45, "neighbours_left_behind": 9, "other_atoms_that_moved_over_1_Å": [], "band": [[0.0, 0.0], [0.4, 0.1], [0.8, 0.2], [1.2, 0.16], [1.5, 0.11], [1.8, 0.01], [2.1, -0.21], [2.5, -0.36]], "moved_with_spin": false, "rise_in_the_cell's_pressure_from_start_to_top_GPa": 0.03, "estimated_change_at_a_relaxed_volume_eV": {"barrier": 0.0}}}], "run_times": ["r²SCAN relaxations and elastic bands in our DFT code, for a hop into a vacancy, 8 runs (119 atoms): 20 to 34 s each on one H200.", "searches for lower electronic states, and single points in r²SCAN, PBEsol and RPBE, in our DFT code, 15 runs (119 to 120 atoms): 26 to 89 s each on one H200.", "a search for paths on the learned potential PET-MAD-S 1.6, 4 runs (119 atoms): 54 to 575 s each on 4 vCPUs (AMD EPYC, Intel Xeon).", "r²SCAN relaxations in our DFT code, of a guest on the host's site, 4 runs (120 atoms): 85 to 115 s each on 8 vCPUs (AMD EPYC).", "r²SCAN relaxation of an element's crystal in our DFT code, 2 runs (1 atoms): 9 to 11 s each on 8 vCPUs (AMD EPYC).", "PBEsol relaxation of an element's crystal in our DFT code, 2 runs (1 atoms): 7 to 8 s each on 8 vCPUs (AMD EPYC).", "RPBE relaxation of an element's crystal in our DFT code, 2 runs (1 atoms): 8 to 9 s each on 8 vCPUs (AMD EPYC)."]}